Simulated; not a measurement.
{"formula": "Li2V(CO3)2", "space_group": "P2_1/c", "property": "magnetic ground state among collinear orders", "method": {"name": "r²SCAN+U (U = 1 eV on V)", "program": "dft", "known_error": "On oxides and halides with a U in our tests, it told rightly whether a magnet has a net moment or is an antiferromagnet in 158 of 184, missed measured ordered moments by 0.3 μB on average, and gave an order to 10 of 11 that really have none. Its competing phases and elements may have used any of our builds. Put on one zero, their energies agreed within 0.13 meV per atom in nine of ten, but about one magnetic run in fifty ended in another state."}, "notes": ["The moments are spins alone, and a site's is that within a sphere whose radius is about 0.4 of its atom's shortest bond.", "In our tests on oxides, the gap in r²SCAN with a U missed measured ones by 0.5 eV on average, and was about as often too wide as too narrow."], "caution": "Some of these results are doubtful; see the notes after them.", "values": {"magnetic_order": "antiferromagnetic", "kind_of_order_is_decided_in_this_method": true, "net_moment_μB_per_formula_unit": 0.0, "site_moments_μB": {"V": [2.26, -2.26]}, "list_of_orders": [{"order": "the ground state's order (spins opposed in none of the V–V pairs at 4.85 Å, all at 5.45 Å and none at 5.74 Å)", "energy_meV_per_magnetic_atom": -2.5}, {"order": "spins opposed in all of the V–V pairs at 4.85 Å, all at 5.45 Å and none at 5.74 Å", "energy_meV_per_magnetic_atom": -2.3}, {"order": "spins opposed in none of the V–V pairs at 4.85 Å, half at 5.45 Å and none at 5.74 Å", "energy_meV_per_magnetic_atom": -1.3}, {"order": "spins opposed in none of the V–V pairs at 4.85 Å, half at 5.45 Å and all at 5.74 Å", "energy_meV_per_magnetic_atom": -1.3}, {"order": "parallel spins", "energy_meV_per_magnetic_atom": 0}]}, "structure": {"cell": {"a": 4.845, "b": 5.737, "c": 9.279, "beta": 119.17}, "sites": [["Li", "4e", 0.318, 0.242, 0.7991], ["V", "2a", 0, 0, 0], ["C", "4e", 0.3689, 0.7889, 0.3649], ["O", "4e", 0.1105, 0.7458, 0.3644], ["O", "4e", 0.3665, 0.5996, 0.7424], ["O", "4e", 0.3652, 0.2268, 0.013]], "relaxed_in": "r²SCAN+U (U = 1 eV on V)", "starting_structure": "a calculated one from the Materials Project"}, "ground_state": {"method": "r²SCAN+U", "program": "dft", "energy_above_hull_meV_per_atom": 65}, "notes_on_the_results": {"notes": ["By their coarse meshes of k-points, the list's energies can be several meV off.", "The crystal's relaxation moved far from the starting structure.", "Another structure of this formula, one from the Materials Project in space group R-3, lies 5 meV per atom below the crystal.", "Spins are parallel out to 4.85 Å, and opposed in all of the V–V pairs at 5.45 Å and in all at 5.60 Å. The spins form alternating (001) layers, 4.1 Å apart.", "This is the lowest state found from 14 collinear starts. The list's distances and energies, per V, are from rougher runs with fewer k-points, on the structure relaxed from parallel spins. With the full k-points, and relaxed only where that promised a gain, this state lies 2.5 meV per V below parallel spins. Relaxing this order promised next to no gain, so its structure is the one to which the parallel start relaxed. The list leaves out further states, from −1.1 up."]}}